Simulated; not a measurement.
{"formula": "Ca3Co(SeO3)4", "space_group": "I4_1/a", "property": "infrared spectrum", "method": {"name": "r²SCAN+U (U = 2.3 eV on Co), from the harmonic vibrations at Γ and the Born charges, with those charges from Berry phases, and with the electronic permittivity in HSE06", "program": "dft", "known_error": "In our tests of r²SCAN on 200 measured infrared and Raman lines of 41 crystals, half of the frequencies were within 1.6% and nine in ten within 7%, soft ones worst, but no intensity was compared with a measurement; none of those tests was on a magnet."}, "notes": ["In our tests HSE06's electronic permittivity was 5% below the measured one in MnO, and 7 to 25% below PBEsol+U's in four oxides.", "By symmetry, the optical modes are 13Ag + 15Bg + 16Eg, seen in Raman spectra alone; 14Au + 15Eu, seen in infrared spectra alone; and 13Bu, seen in neither.", "Only a few kinds of bond are examined in naming a mode's motion, so it may also stretch others.", "The lines are at their harmonic, transverse frequencies. Stability away from Γ wasn't calculated. Intensities are areas, averaged over directions and for a mole of the formula as it's written. A relative one has the largest as 100, and is null where symmetry forbids the line. Brackets give the direction of the field that is absorbed. Only the main shares of the kinetic energy are given.", "The remaining notes are on the crystal's structure and ground state.", "In our tests on oxides, the gap in r²SCAN with a U missed measured ones by 0.5 eV on average, and was about as often too wide as too narrow.", "r²SCAN+U can choose the wrong magnetic order, or give one to a crystal that really has none."], "caution": "The crystal's structure or ground state is in some doubt; see the notes after the results.", "values": {"infrared_active_lines": 29, "strongest_line_cm-1": 684, "its_intensity_km_per_mol": 2484, "total_intensity_km_per_mol": 9296, "highest_polar_longitudinal_frequency_cm-1": 852, "lines": [{"frequency_cm-1": 32, "symmetry": "Eg", "relative_intensity": null, "raman_active": true, "kinetic_energy": "Se 34%, O 33%, Co 17%"}, {"frequency_cm-1": 51, "symmetry": "Eu (⊥ c)", "relative_intensity": 0, "raman_active": false, "kinetic_energy": "Se 56%, O 38%", "motion": "shifts SeO₃ groups"}, {"frequency_cm-1": 66, "symmetry": "Bu", "relative_intensity": null, "raman_active": false, "kinetic_energy": "Se 53%, O 45%", "motion": "shifts SeO₃ groups"}, {"frequency_cm-1": 69, "symmetry": "Eg", "relative_intensity": null, "raman_active": true, "kinetic_energy": "Se 36%, O 33%, Ca 27%"}, {"frequency_cm-1": 74, "symmetry": "Eu (⊥ c)", "relative_intensity": 5, "raman_active": false, "kinetic_energy": "O 38%, Ca 26%, Se 21%"}, {"frequency_cm-1": 79, "symmetry": "Bg", "relative_intensity": null, "raman_active": true, "kinetic_energy": "Se 41%, Co 32%, O 27%"}, {"frequency_cm-1": 80, "symmetry": "Au (∥ c)", "relative_intensity": 0, "raman_active": false, "kinetic_energy": "O 46%, Se 26%, Co 25%"}, {"frequency_cm-1": 82, "symmetry": "Ag", "relative_intensity": null, "raman_active": true, "kinetic_energy": "Se 61%, O 31%", "motion": "shifts SeO₃ groups"}, {"frequency_cm-1": 82, "symmetry": "Eg", "relative_intensity": null, "raman_active": true, "kinetic_energy": "Se 49%, O 38%", "motion": "shifts SeO₃ groups"}, {"frequency_cm-1": 97, "symmetry": "Bg", "relative_intensity": null, "raman_active": true, "kinetic_energy": "Se 41%, O 29%, Ca 28%", "motion": "shifts SeO₃ groups"}, {"frequency_cm-1": 102, "symmetry": "Eu (⊥ c)", "relative_intensity": 4, "raman_active": false, "kinetic_energy": "O 56%, Ca 22%, Se 22%", "motion": "turns SeO₃ groups"}, {"frequency_cm-1": 103, "symmetry": "Au (∥ c)", "relative_intensity": 0, "raman_active": false, "kinetic_energy": "Se 51%, O 26%, Ca 21%", "motion": "shifts SeO₃ groups"}, {"frequency_cm-1": 106, "symmetry": "Ag", "relative_intensity": null, "raman_active": true, "kinetic_energy": "Se 65%, O 35%", "motion": "shifts SeO₃ groups"}, {"frequency_cm-1": 106, "symmetry": "Eg", "relative_intensity": null, "raman_active": true, "kinetic_energy": "O 66%, Se 23%", "motion": "turns SeO₃ groups"}, {"frequency_cm-1": 106, "symmetry": "Bu", "relative_intensity": null, "raman_active": false, "kinetic_energy": "Se 65%, O 35%", "motion": "shifts SeO₃ groups"}, {"frequency_cm-1": 112, "symmetry": "Bg", "relative_intensity": null, "raman_active": true, "kinetic_energy": "Se 54%, O 40%", "motion": "shifts SeO₃ groups"}, {"frequency_cm-1": 115, "symmetry": "Au (∥ c)", "relative_intensity": 0, "raman_active": false, "kinetic_energy": "O 57%, Se 40%", "motion": "shifts SeO₃ groups"}, {"frequency_cm-1": 122, "symmetry": "Eu (⊥ c)", "relative_intensity": 0, "raman_active": false, "kinetic_energy": "O 57%, Se 29%"}, {"frequency_cm-1": 131, "symmetry": "Bg", "relative_intensity": null, "raman_active": true, "kinetic_energy": "O 55%, Se 32%", "motion": "turns SeO₃ groups"}, {"frequency_cm-1": 131, "symmetry": "Ag", "relative_intensity": null, "raman_active": true, "kinetic_energy": "O 91%", "motion": "turns SeO₃ groups"}, {"frequency_cm-1": 131, "symmetry": "Eg", "relative_intensity": null, "raman_active": true, "kinetic_energy": "Se 41%, O 36%, Ca 19%", "motion": "shifts SeO₃ groups"}, {"frequency_cm-1": 136, "symmetry": "Bu", "relative_intensity": null, "raman_active": false, "kinetic_energy": "O 75%, Se 24%", "motion": "shifts SeO₃ groups"}, {"frequency_cm-1": 151, "symmetry": "Ag", "relative_intensity": null, "raman_active": true, "kinetic_energy": "Se 69%, O 31%", "motion": "shifts SeO₃ groups"}, {"frequency_cm-1": 154, "symmetry": "Bu", "relative_intensity": null, "raman_active": false, "kinetic_energy": "Se 56%, O 44%"}, {"frequency_cm-1": 156, "symmetry": "Au (∥ c)", "relative_intensity": 6, "raman_active": false, "kinetic_energy": "Ca 66%, Se 19%"}, {"frequency_cm-1": 156, "symmetry": "Bg", "relative_intensity": null, "raman_active": true, "kinetic_energy": "Ca 60%, Se 23%, O 16%"}, {"frequency_cm-1": 163, "symmetry": "Eg", "relative_intensity": null, "raman_active": true, "kinetic_energy": "O 47%, Ca 37%"}, {"frequency_cm-1": 165, "symmetry": "Eu (⊥ c)", "relative_intensity": 8, "raman_active": false, "kinetic_energy": "Ca 42%, O 35%, Se 15%"}, {"frequency_cm-1": 180, "symmetry": "Au (∥ c)", "relative_intensity": 0, "raman_active": false, "kinetic_energy": "O 62%, Co 28%", "motion": "turns SeO₃ groups"}, {"frequency_cm-1": 182, "symmetry": "Bg", "relative_intensity": null, "raman_active": true, "kinetic_energy": "O 58%, Co 26%", "motion": "turns SeO₃ groups"}, {"frequency_cm-1": 192, "symmetry": "Eg", "relative_intensity": null, "raman_active": true, "kinetic_energy": "Ca 43%, O 30%, Co 19%"}, {"frequency_cm-1": 196, "symmetry": "Eu (⊥ c)", "relative_intensity": 2, "raman_active": false, "kinetic_energy": "Ca 34%, O 33%, Co 27%"}, {"frequency_cm-1": 202, "symmetry": "Ag", "relative_intensity": null, "raman_active": true, "kinetic_energy": "O 53%, Ca 44%"}, {"frequency_cm-1": 215, "symmetry": "Au (∥ c)", "relative_intensity": 2, "raman_active": false, "kinetic_energy": "O 47%, Ca 41%"}, {"frequency_cm-1": 216, "symmetry": "Eg", "relative_intensity": null, "raman_active": true, "kinetic_energy": "Ca 47%, O 33%, Co 18%"}, {"frequency_cm-1": 221, "symmetry": "Eu (⊥ c)", "relative_intensity": 8, "raman_active": false, "kinetic_energy": "Ca 58%, O 34%"}, {"frequency_cm-1": 228, "symmetry": "Bu", "relative_intensity": null, "raman_active": false, "kinetic_energy": "O 56%, Ca 42%"}, {"frequency_cm-1": 235, "symmetry": "Bg", "relative_intensity": null, "raman_active": true, "kinetic_energy": "O 66%, Co 19%", "motion": "turns SeO₃ groups"}, {"frequency_cm-1": 240, "symmetry": "Ag", "relative_intensity": null, "raman_active": true, "kinetic_energy": "O 91%", "motion": "turns SeO₃ groups"}, {"frequency_cm-1": 245, "symmetry": "Au (∥ c)", "relative_intensity": 1, "raman_active": false, "kinetic_energy": "O 62%, Co 22%"}, {"frequency_cm-1": 247, "symmetry": "Bu", "relative_intensity": null, "raman_active": false, "kinetic_energy": "O 69%, Ca 17%", "motion": "turns SeO₃ groups"}, {"frequency_cm-1": 257, "symmetry": "Bg", "relative_intensity": null, "raman_active": true, "kinetic_energy": "Ca 63%, O 30%"}, {"frequency_cm-1": 263, "symmetry": "Eu (⊥ c)", "relative_intensity": 11, "raman_active": false, "kinetic_energy": "Ca 60%, O 27%"}, {"frequency_cm-1": 265, "symmetry": "Eg", "relative_intensity": null, "raman_active": true, "kinetic_energy": "Ca 52%, O 37%"}, {"frequency_cm-1": 284, "symmetry": "Bu", "relative_intensity": null, "raman_active": false, "kinetic_energy": "O 60%, Ca 29%"}, {"frequency_cm-1": 284, "symmetry": "Eu (⊥ c)", "relative_intensity": 15, "raman_active": false, "kinetic_energy": "O 54%, Ca 16%, Co 16%"}, {"frequency_cm-1": 287, "symmetry": "Bg", "relative_intensity": null, "raman_active": true, "kinetic_energy": "O 71%"}, {"frequency_cm-1": 295, "symmetry": "Eg", "relative_intensity": null, "raman_active": true, "kinetic_energy": "O 50%, Ca 26%, Co 16%"}, {"frequency_cm-1": 302, "symmetry": "Ag", "relative_intensity": null, "raman_active": true, "kinetic_energy": "O 46%, Ca 43%"}, {"frequency_cm-1": 305, "symmetry": "Au (∥ c)", "relative_intensity": 23, "raman_active": false, "kinetic_energy": "O 48%, Ca 39%"}, {"frequency_cm-1": 359, "symmetry": "Bu", "relative_intensity": null, "raman_active": false, "kinetic_energy": "O 87%", "motion": "bends SeO₃ groups"}, {"frequency_cm-1": 360, "symmetry": "Ag", "relative_intensity": null, "raman_active": true, "kinetic_energy": "O 88%", "motion": "bends SeO₃ groups"}, {"frequency_cm-1": 361, "symmetry": "Eg", "relative_intensity": null, "raman_active": true, "kinetic_energy": "O 80%", "motion": "bends SeO₃ groups"}, {"frequency_cm-1": 362, "symmetry": "Au (∥ c)", "relative_intensity": 9, "raman_active": false, "kinetic_energy": "O 86%", "motion": "bends SeO₃ groups"}, {"frequency_cm-1": 362, "symmetry": "Eu (⊥ c)", "relative_intensity": 16, "raman_active": false, "kinetic_energy": "O 82%", "motion": "bends SeO₃ groups"}, {"frequency_cm-1": 381, "symmetry": "Bg", "relative_intensity": null, "raman_active": true, "kinetic_energy": "O 85%", "motion": "bends SeO₃ groups"}, {"frequency_cm-1": 453, "symmetry": "Au (∥ c)", "relative_intensity": 6, "raman_active": false, "kinetic_energy": "O 84%", "motion": "bends SeO₃ groups"}, {"frequency_cm-1": 454, "symmetry": "Eu (⊥ c)", "relative_intensity": 12, "raman_active": false, "kinetic_energy": "O 82%", "motion": "bends SeO₃ groups"}, {"frequency_cm-1": 456, "symmetry": "Eg", "relative_intensity": null, "raman_active": true, "kinetic_energy": "O 81%", "motion": "bends SeO₃ groups"}, {"frequency_cm-1": 464, "symmetry": "Bg", "relative_intensity": null, "raman_active": true, "kinetic_energy": "O 84%", "motion": "bends SeO₃ groups"}, {"frequency_cm-1": 489, "symmetry": "Ag", "relative_intensity": null, "raman_active": true, "kinetic_energy": "O 91%", "motion": "bends SeO₃ groups"}, {"frequency_cm-1": 501, "symmetry": "Bu", "relative_intensity": null, "raman_active": false, "kinetic_energy": "O 89%", "motion": "bends SeO₃ groups"}, {"frequency_cm-1": 504, "symmetry": "Eu (⊥ c)", "relative_intensity": 35, "raman_active": false, "kinetic_energy": "O 79%", "motion": "bends SeO₃ groups"}, {"frequency_cm-1": 510, "symmetry": "Ag", "relative_intensity": null, "raman_active": true, "kinetic_energy": "O 85%, Se 15%", "motion": "bends SeO₃ groups"}, {"frequency_cm-1": 511, "symmetry": "Eg", "relative_intensity": null, "raman_active": true, "kinetic_energy": "O 80%", "motion": "bends SeO₃ groups"}, {"frequency_cm-1": 513, "symmetry": "Bg", "relative_intensity": null, "raman_active": true, "kinetic_energy": "O 82%", "motion": "bends SeO₃ groups"}, {"frequency_cm-1": 516, "symmetry": "Au (∥ c)", "relative_intensity": 0, "raman_active": false, "kinetic_energy": "O 84%", "motion": "bends SeO₃ groups"}, {"frequency_cm-1": 517, "symmetry": "Bu", "relative_intensity": null, "raman_active": false, "kinetic_energy": "O 83%, Se 15%", "motion": "bends SeO₃ groups"}, {"frequency_cm-1": 684, "symmetry": "Eu (⊥ c)", "relative_intensity": 100, "raman_active": false, "kinetic_energy": "O 84%, Se 16%", "motion": "stretches Se–O antisymmetrically"}, {"frequency_cm-1": 694, "symmetry": "Eg", "relative_intensity": null, "raman_active": true, "kinetic_energy": "O 84%, Se 16%", "motion": "stretches Se–O antisymmetrically"}, {"frequency_cm-1": 694, "symmetry": "Bg", "relative_intensity": null, "raman_active": true, "kinetic_energy": "O 84%, Se 16%", "motion": "stretches Se–O antisymmetrically"}, {"frequency_cm-1": 713, "symmetry": "Au (∥ c)", "relative_intensity": 5, "raman_active": false, "kinetic_energy": "O 84%, Se 16%", "motion": "stretches Se–O antisymmetrically"}, {"frequency_cm-1": 738, "symmetry": "Ag", "relative_intensity": null, "raman_active": true, "kinetic_energy": "O 86%", "motion": "stretches Se–O antisymmetrically"}, {"frequency_cm-1": 745, "symmetry": "Bu", "relative_intensity": null, "raman_active": false, "kinetic_energy": "O 84%, Se 15%", "motion": "stretches Se–O antisymmetrically"}, {"frequency_cm-1": 762, "symmetry": "Eu (⊥ c)", "relative_intensity": 25, "raman_active": false, "kinetic_energy": "O 82%, Se 18%", "motion": "stretches Se–O antisymmetrically"}, {"frequency_cm-1": 776, "symmetry": "Eg", "relative_intensity": null, "raman_active": true, "kinetic_energy": "O 83%, Se 17%", "motion": "stretches Se–O antisymmetrically"}, {"frequency_cm-1": 777, "symmetry": "Au (∥ c)", "relative_intensity": 62, "raman_active": false, "kinetic_energy": "O 82%, Se 17%", "motion": "stretches Se–O antisymmetrically"}, {"frequency_cm-1": 779, "symmetry": "Ag", "relative_intensity": null, "raman_active": true, "kinetic_energy": "O 83%, Se 17%", "motion": "stretches Se–O antisymmetrically"}, {"frequency_cm-1": 805, "symmetry": "Bu", "relative_intensity": null, "raman_active": false, "kinetic_energy": "O 84%, Se 16%", "motion": "stretches Se–O antisymmetrically"}, {"frequency_cm-1": 830, "symmetry": "Eu (⊥ c)", "relative_intensity": 18, "raman_active": false, "kinetic_energy": "O 90%", "motion": "stretches Se–O symmetrically"}, {"frequency_cm-1": 840, "symmetry": "Eg", "relative_intensity": null, "raman_active": true, "kinetic_energy": "O 90%", "motion": "stretches Se–O symmetrically"}, {"frequency_cm-1": 840, "symmetry": "Bu", "relative_intensity": null, "raman_active": false, "kinetic_energy": "O 89%", "motion": "stretches Se–O"}, {"frequency_cm-1": 843, "symmetry": "Au (∥ c)", "relative_intensity": 1, "raman_active": false, "kinetic_energy": "O 90%", "motion": "stretches Se–O"}, {"frequency_cm-1": 849, "symmetry": "Bg", "relative_intensity": null, "raman_active": true, "kinetic_energy": "O 85%", "motion": "stretches Se–O"}, {"frequency_cm-1": 853, "symmetry": "Bg", "relative_intensity": null, "raman_active": true, "kinetic_energy": "O 88%", "motion": "stretches Se–O"}, {"frequency_cm-1": 862, "symmetry": "Ag", "relative_intensity": null, "raman_active": true, "kinetic_energy": "O 89%", "motion": "stretches Se–O"}]}, "structure": {"origin_choice": 2, "cell": {"a": 7.589, "c": 22.575}, "sites": [["Ca", "4a", 0, 0.25, 0.125], ["Ca", "8e", 0, 0.25, 0.3009], ["Co", "4b", 0, 0.25, 0.625], ["Se", "16f", 0.1689, 0.0703, 0.4414], ["O", "16f", 0.0825, 0.446, 0.8752], ["O", "16f", 0.0991, 0.0599, 0.6746], ["O", "16f", 0.1283, 0.3948, 0.0306]], "relaxed_in": "r²SCAN+U (U = 2.3 eV on Co)", "starting_structure": "a calculated one from the Materials Project"}, "ground_state": {"method": "r²SCAN+U", "program": "dft", "energy_above_hull_meV_per_atom": 0, "magnetic_order": "ferromagnetic", "kind_of_order_is_decided_in_this_method": false}, "notes_on_the_results": {"notes": ["The Born charges, as means over directions and each element's atoms, are 2.52 for Ca, 2.07 for Co, 2.35 for Se and −1.59 for O. A line's dipole needn't follow from the mean Born charges, since their principal values run from 1.76 to 2.95 for Ca, from 1.54 to 2.98 for Se and from −2.66 to −0.81 for O.", "The remaining notes are on the crystal's structure and ground state.", "The magnetic order is undecided, since the lowest states are too close to rank with confidence.", "The gap depends on the order: in r²SCAN+U and on the same k-points, another state, with opposed spins and no net moment, has a gap that is 0.06 eV wider."]}, "run_times": {"this_property": ["r²SCAN+U finite-difference Γ-point phonons with their ground state (40 atoms, 3×3×3 k-mesh, spin-polarised): 62 min on 16 vCPUs (AMD EPYC).", "r²SCAN+U single point with Berry-phase polarisation, 32 runs (40 atoms, 3×3×3 k-mesh, spin-polarised): 2.8 to 7.0 min each on 16 vCPUs (AMD EPYC), summing to 3.1 h.", "HSE06 single point (40 atoms, 9 k-points, spin-polarised): 6.1 min on 16 vCPUs (AMD EPYC).", "HSE06 DFPT permittivity and Born charges with their ground state (40 atoms, 9 k-points, spin-polarised): 36 min on 32 vCPUs (AMD EPYC).", "Together these used 86 vCPU-hours."]}}